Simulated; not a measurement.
{"formula": "La3Mg3Zn8", "space_group": "Immm", "property": "relaxed structure and formation energy", "method": {"name": "r²SCAN", "program": "dft", "known_error": "On alloys and other crystals with few anions or none in our tests, it missed measured formation enthalpies by 0.05 eV per atom and volumes by 1.5% on average. Its competing phases and elements may have used any of our builds. Put on one zero, their energies agreed within 0.13 meV per atom in nine of ten, but about one magnetic run in fifty ended in another state."}, "notes": ["A learned potential took the relaxation's first steps, and DFT finished it. No distortion of lower symmetry was looked for, except any that an order of spins or orbitals brings, so the crystal may be unstable against one.", "The hull is built from a list of measured and predicted phases of these elements, in the same method. Most of those were relaxed by a learned potential and then loosely by DFT, which in a few left the potential's cell as it was.", "The states at the Fermi level are averaged over about 0.1 eV.", "A label such as La1 counts that element's sites, in the structure's order.", "The formation energy is relative to double hcp La, hcp Mg and hcp Zn.", "Our list of phases has no other structure of this formula, so none was compared."], "values": {"formation_energy_eV_per_atom": -0.329, "energy_above_hull_meV_per_atom": 6, "cohesive_energy_eV_per_atom": 2.38, "band_gap_eV": 0.0, "states_at_fermi_level_per_eV_per_atom": 0.62, "unenhanced_sommerfeld_coefficient_mJ_per_K2_per_mol_of_atoms": 1.46, "density_g_per_cm3": 5.72, "volume_Å3_per_atom": 21.01, "magnetic_order": "none", "dimensions_of_bonding": 3, "is_polar": false, "nearest_neighbours_Å": {"Zn–Zn": 2.51, "Mg–Zn": 2.72, "La–Zn": 3.2}, "neighbours": {"La1": "12 Zn (4 at 3.23 and 8 at 3.48 Å) and 4 Mg at 3.56 Å", "La2": "12 Zn at 3.20 to 3.37 Å and 4 Mg (2 at 3.41 and 2 at 3.66 Å)", "Mg1": "4 Zn at 2.93 Å, 4 Mg at 2.95 Å and 4 La at 3.66 Å [cuboctahedron]", "Mg2": "6 Zn (2 at 2.72 and 4 at 3.09 Å), 2 Mg at 2.95 Å and 4 La (2 at 3.41 and 2 at 3.56 Å)", "Zn1": "3 Zn (2 at 2.62 and 1 at 2.78 Å), 3 Mg (1 at 2.93 and 2 at 3.09 Å) and 4 La (2 at 3.21, 1 at 3.23 and 1 at 3.25 Å)", "Zn2": "4 Zn (1 at 2.51, 2 at 2.62 and 1 at 2.78 Å), 1 Mg at 2.72 Å and 5 La (2 at 3.20, 1 at 3.37 and 2 at 3.48 Å)"}, "lowest_mixture_of_other_formulas": [{"formula": "LaMgZn2", "space_group": "Fm-3m", "share_of_atoms": 0.571, "formation_energy_eV_per_atom": -0.341, "structure_is_from": "the Materials Project"}, {"formula": "LaMgZn4", "space_group": "P6/mmm", "share_of_atoms": 0.429, "formation_energy_eV_per_atom": -0.329, "structure_is_by_analogy": true}], "energy_above_that_mixture_meV_per_atom": 6}, "structure": {"cell": {"a": 4.589, "b": 9.156, "c": 14.001}, "sites": [["La", "2a", 0, 0, 0], ["La", "4i", 0, 0, 0.2959], ["Mg", "2d", 0.5, 0, 0.5], ["Mg", "4h", 0, 0.2033, 0.5], ["Zn", "8l", 0, 0.2718, 0.1467], ["Zn", "8l", 0, 0.3629, 0.3361]], "relaxed_in": "r²SCAN", "before_relaxation": {"source": "a calculated one from the Alexandria database", "space_group": "Immm", "cell": {"a": 4.646, "b": 9.158, "c": 14.051}, "sites": [["La", "2a", 0, 0, 0], ["La", "4i", 0, 0, 0.2962], ["Mg", "2d", 0.5, 0, 0.5], ["Mg", "4h", 0, 0.202, 0.5], ["Zn", "8l", 0, 0.2743, 0.1458], ["Zn", "8l", 0, 0.3617, 0.3356]]}}, "notes_on_the_results": {"notes": ["The relaxed crystal is itself among the listed phases, one from Alexandria.", "No lower state came from starting with parallel spins. The first, coarse run had moments, which died in the relaxation."]}, "run_times": {"relaxation_and_ground_state": ["The learned potential PET-MAD, first guess at the structure, which DFT may not use (14 atoms): 18 s on 4 vCPUs (AMD EPYC).", "r²SCAN single point, 2 runs (14 atoms): 16 s (135 k-points, light settings) and 30 s (45 k-points, spin-polarised) on 4 vCPUs (AMD EPYC).", "r²SCAN single point, 3 runs (14 atoms): from 12 s to 14 s (both of those: 135 k-points, spin-polarised, light settings) on 16 vCPUs (AMD EPYC), summing to 39 s.", "r²SCAN relaxation, 2 runs (14 atoms, 135 k-points, spin-polarised): 34 s (7 steps) and 35 s (5 steps) on 16 vCPUs (AMD EPYC).", "r²SCAN single point with band energies (14 atoms, 144 k-points, bands at 148 k-points): 20 s on 16 vCPUs (AMD EPYC).", "Together these used 38 vCPU-minutes."]}}